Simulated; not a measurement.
{"material": "amorphous La₀.₅Si₀.₅O₁.₅N₀.₁₇ on monolayer MoTe₂", "family": "amorphous insulators on monolayer channels", "design": {"channel": "MoTe2", "host": "Si", "guest": "La", "share": 0.5, "nitrogen": 0.1}, "what": "one periodic stack of amorphous La₀.₅Si₀.₅O₁.₅N₀.₁₇ and monolayer MoTe₂, with two interfaces", "formula": "La27Mo12H8N9O85Si27Te24", "method": "A stack is periodic, with one perfect trigonal prismatic sheet of 12 formula units between the two faces of a film of the insulator. The film was melted and quenched alone by the learned potential PET-MAD, with every mass set to 25 u, and four hydrogens on each face, which extra anions balance (two H₂O in an oxide). Restraints kept it within 21 Å, the anions apart, and each hydrogen on an anion near its face. That potential, with D3's dispersion, laid the sheet on the film and set the stack's height. Then r²SCAN+rVV10 relaxed its atoms for up to about eight steps at Γ, and r²SCAN at one other k-point lined up the sheet and the film's middle by the potentials at their atoms. The insulator's edges are medians over 6 cells of the glass alone, which PET-MAD quenched and r²SCAN relaxed. They are from PBE0 with 1/ε∞ of exact exchange, in one snapshot of PET-MAD's zero-point and 300 K vibrations. The sheet is cut from the 2H crystal, as r²SCAN+rVV10 relaxes that. Its edges are the free sheet's in HSE06, each moved as spin–orbit coupling moves r²SCAN's. The code is our DFT code, but for the crystal, the spin–orbit shifts and the glass's ε∞, which are VASP's.", "check_against_measurements": {"summary": "This method failed its check, against 20 barriers for holes by photoemission on MoS₂ and WS₂ of one or more layers. A change of insulator was 1.31 eV off (root mean square), where 0.5 was allowed and predicting no change gives 1.28. The values were 1.0 eV off, and the worst, one each of TiO₂ and ZnO, 2.5 eV. Three changes of channel on silica were 0.95 eV off, against 0.57. Six conduction edges by internal photoemission were from 0.4 eV too low to 1.4 eV too high. These figures are from before hydrogen was tethered to the anions in the melt. The channel's gap, which the barrier for electrons subtracts, is unchecked, as are the density, the permittivity and the bonds.", "properties": {}}, "caveats": ["The barriers rest on the dipoles of the film's faces, which the potential and the assumed amount of hydrogen set, and the standard errors leave that out. The potential feels no long-range field, and nothing keeps a film unpolarised. So a stack's barriers are for the film's middle, between faces whose own can differ by 2 eV. An insulator that is grown on a sheet may meet it quite differently, and its screening of the sheet's gap isn't included.", "A stack has a gap if r²SCAN gives it over 0.3 eV at its one k-point. The others are averaged in, and the mean is unsound if they are the majority.", "By our own rule, a cell is partly crystallised if its cations' strongest Bragg peak is over half a perfect crystal's. Glassy ones have 0.15 to 0.4 of it, and some lie between.", "The hybrid's gaps of these glasses can miss those of real films by about 2 eV either way. Silica's is 9.9 eV against a measured 8.9 (Afanas'ev and Stesmans, 2000).", "The quick quench leaves defects in some films, such as molecules of water, or silicon with under four anions."], "against_photoemission": "This very pair wasn't compared. In the check's SiO₂ on multilayer MoTe₂, the insulator's conduction edge over the channel's valence edge is 0.28 eV below one group's measured value. Nitrogen moves the valence edge, and this design may miss by another amount.", "this_stack": {"electron_barrier_ev": 3.16, "hole_barrier_ev": 1.188, "r2scan_gap_at_one_k_point_ev": 0.327}, "mean_of_all_stacks": {"electron_barrier_ev": 2.622, "hole_barrier_ev": 1.726, "percent_with_a_gap": 100.0}, "partly_crystallised": false, "strongest_bragg_peak_of_the_cations": 0.155, "closest_pair_across_without_hydrogen": {"atoms": "Te–O", "angstrom": 3.2}, "hydrogens_on_no_anion": 0, "oxygens_with_two_or_more_hydrogens": 0, "silicons_with_under_four_anions": 0, "quench_ps": 15.0, "structure_from_learned_potential": {"lattice_angstrom": [[12.271, 0.0, 0.0], [-6.135, 10.627, 0.0], [0.0, 0.0, 26.458]], "sites_fractional": [["Mo", 0.1857, 0.6567, 0.0634], ["Te", 0.8487, 0.3211, 0.9966], ["Te", 0.8492, 0.3229, 0.1329], ["Mo", 0.3489, 0.9878, 0.0641], ["Te", 0.0157, 0.6558, 0.9967], ["Te", 0.0169, 0.6564, 0.1285], ["Mo", 0.1812, 0.154, 0.065], ["Te", 0.8471, 0.8225, 0.9968], ["Te", 0.8515, 0.8223, 0.1341], ["Mo", 0.3466, 0.487, 0.0654], ["Te", 0.0105, 0.1505, 0.9994], ["Te", 0.0153, 0.1562, 0.1336], ["Mo", 0.5151, 0.8235, 0.0665], ["Te", 0.182, 0.4869, 0.996], ["Te", 0.1813, 0.4903, 0.1323], ["Mo", 0.5178, 0.3228, 0.0648], ["Te", 0.1844, 0.9908, 0.9956], ["Te", 0.1834, 0.9889, 0.1317], ["Mo", 0.6863, 0.6557, 0.0665], ["Te", 0.349, 0.3212, 0.9971], ["Te", 0.3484, 0.3203, 0.1317], ["Mo", 0.8464, 0.986, 0.0669], ["Te", 0.5181, 0.6554, 0.0014], ["Te", 0.5152, 0.6541, 0.1335], ["Mo", 0.6837, 0.1557, 0.065], ["Te", 0.352, 0.8229, 0.996], ["Te", 0.3471, 0.8219, 0.1332], ["Mo", 0.8471, 0.4868, 0.0639], ["Te", 0.5174, 0.1557, 0.997], ["Te", 0.5157, 0.1538, 0.1319], ["Mo", 0.0163, 0.8261, 0.0633], ["Te", 0.6822, 0.4893, 0.9967], ["Te", 0.6846, 0.488, 0.1332], ["Mo", 0.0151, 0.3227, 0.0652], ["Te", 0.6818, 0.9871, 0.9978], ["Te", 0.6815, 0.9897, 0.1341], ["N", 0.4671, 0.6609, 0.8808], ["O", 0.5766, 0.6352, 0.4079], ["Si", 0.058, 0.0014, 0.548], ["La", 0.4828, 0.1352, 0.3175], ["O", 0.0854, 0.0012, 0.856], ["N", 0.5248, 0.2025, 0.395], ["La", 0.4032, 0.4099, 0.2585], ["La", 0.0621, 0.3649, 0.8278], ["La", 0.2766, 0.2044, 0.849], ["La", 0.437, 0.4265, 0.653], ["Si", 0.7357, 0.3359, 0.8117], ["O", 0.1507, 0.2425, 0.7922], ["N", 0.1329, 0.6774, 0.4588], ["La", 0.3551, 0.7377, 0.478], ["O", 0.044, 0.4543, 0.5135], ["N", 0.6925, 0.1761, 0.5579], ["O", 0.52, 0.4719, 0.7377], ["N", 0.8262, 0.0899, 0.2747], ["O", 0.9228, 0.9133, 0.7722], ["O", 0.7529, 0.8578, 0.413], ["O", 0.5992, 0.904, 0.8377], ["La", 0.9126, 0.8392, 0.3573], ["O", 0.8004, 0.4928, 0.6656], ["Si", 0.176, 0.7887, 0.6846], ["O", 0.7613, 0.9709, 0.7324], ["O", 0.248, 0.8724, 0.2684], ["O", 0.5751, 0.5715, 0.5924], ["Si", 0.5464, 0.6199, 0.5396], ["Si", 0.5207, 0.52, 0.3683], ["La", 0.047, 0.1494, 0.4372], ["O", 0.5367, 0.8952, 0.4488], ["O", 0.6433, 0.2046, 0.8365], ["Si", 0.451, 0.9524, 0.6856], ["O", 0.0663, 0.8229, 0.6774], ["O", 0.6262, 0.3452, 0.5956], ["O", 0.3454, 0.2081, 0.6294], ["O", 0.305, 0.9, 0.435], ["Si", 0.1731, 0.7881, 0.4121], ["O", 0.0631, 0.825, 0.4098], ["O", 0.2058, 0.7736, 0.743], ["O", 0.8373, 0.4518, 0.8486], ["O", 0.5703, 0.3233, 0.6904], ["La", 0.6976, 0.0985, 0.4587], ["O", 0.6242, 0.4923, 0.3429], ["O", 0.3098, 0.6889, 0.2892], ["O", 0.6004, 0.2885, 0.4946], ["O", 0.8583, 0.4624, 0.3577], ["La", 0.554, 0.8353, 0.3695], ["N", 0.6666, 0.7196, 0.506], ["O", 0.275, 0.5234, 0.8115], ["Si", 0.3071, 0.38, 0.5257], ["Si", 0.4061, 0.5461, 0.8353], ["O", 0.3486, 0.2728, 0.5351], ["Si", 0.7745, 0.1551, 0.3179], ["La", 0.1006, 0.8744, 0.7928], ["O", 0.8907, 0.5224, 0.4696], ["O", 0.9755, 0.5631, 0.2434], ["Si", 0.1283, 0.2629, 0.7334], ["O", 0.9071, 0.6467, 0.7801], ["La", 0.1358, 0.0593, 0.6587], ["O", 0.4246, 0.3935, 0.4005], ["O", 0.6974, 0.062, 0.3653], ["O", 0.8913, 0.1511, 0.4868], ["O", 0.4417, 0.5464, 0.3256], ["O", 0.8712, 0.6883, 0.2917], ["Si", 0.5852, 0.7692, 0.8439], ["O", 0.2883, 0.4364, 0.582], ["O", 0.3096, 0.8865, 0.6578], ["N", 0.2037, 0.3727, 0.2623], ["O", 0.7241, 0.7819, 0.8462], ["La", 0.384, 0.1123, 0.4548], ["O", 0.3128, 0.0296, 0.8171], ["Si", 0.0815, 0.581, 0.6012], ["O", 0.3364, 0.247, 0.3177], ["Si", 0.8998, 0.3685, 0.3823], ["La", 0.6516, 0.8557, 0.6571], ["La", 0.6438, 0.0536, 0.7778], ["O", 0.0842, 0.3679, 0.7351], ["O", 0.0352, 0.4514, 0.4116], ["Si", 0.9507, 0.5789, 0.8215], ["La", 0.3234, 0.6617, 0.7372], ["La", 0.9785, 0.2645, 0.5555], ["O", 0.4338, 0.5025, 0.5052], ["O", 0.4148, 0.4231, 0.8447], ["O", 0.0456, 0.5393, 0.7967], ["O", 0.5152, 0.6627, 0.7946], ["O", 0.3583, 0.6649, 0.4035], ["Si", 0.2986, 0.8077, 0.3079], ["Si", 0.3384, 0.1627, 0.5728], ["O", 0.2253, 0.6221, 0.5803], ["O", 0.7815, 0.0695, 0.6247], ["O", 0.0092, 0.1255, 0.716], ["La", 0.6893, 0.415, 0.4233], ["Si", 0.3639, 0.0811, 0.7602], ["O", 0.8641, 0.1537, 0.8401], ["O", 0.0061, 0.4347, 0.6187], ["Si", 0.0238, 0.5223, 0.4658], ["O", 0.0181, 0.6942, 0.8639], ["O", 0.5504, 0.0195, 0.6375], ["La", 0.9495, 0.4389, 0.7051], ["Si", 0.3297, 0.5851, 0.5972], ["O", 0.9139, 0.2743, 0.3426], ["O", 0.1257, 0.2586, 0.888], ["O", 0.2489, 0.1572, 0.4122], ["La", 0.9045, 0.987, 0.8592], ["La", 0.7143, 0.6563, 0.7688], ["O", 0.0108, 0.6483, 0.5776], ["O", 0.2059, 0.0316, 0.5645], ["La", 0.0451, 0.7988, 0.2441], ["O", 0.0466, 0.9857, 0.4882], ["O", 0.2293, 0.0362, 0.7314], ["La", 0.8671, 0.7133, 0.6344], ["O", 0.1916, 0.7463, 0.3549], ["O", 0.177, 0.3198, 0.4977], ["Si", 0.6861, 0.3558, 0.6512], ["Si", 0.2999, 0.2743, 0.3739], ["O", 0.5477, 0.322, 0.2488], ["O", 0.421, 0.2357, 0.7705], ["O", 0.0307, 0.9535, 0.2795], ["La", 0.0434, 0.1477, 0.2913], ["O", 0.4522, 0.6801, 0.562], ["Si", 0.7001, 0.7274, 0.4448], ["O", 0.9025, 0.9193, 0.6705], ["Si", 0.8948, 0.9791, 0.7239], ["O", 0.448, 0.133, 0.5566], ["O", 0.1881, 0.3085, 0.3692], ["La", 0.9663, 0.7354, 0.4916], ["O", 0.4329, 0.9175, 0.3296], ["O", 0.9776, 0.0468, 0.3652], ["O", 0.7993, 0.6769, 0.4336], ["O", 0.6645, 0.4064, 0.7839], ["O", 0.9697, 0.8623, 0.5723], ["O", 0.1255, 0.6441, 0.6621], ["O", 0.2351, 0.2896, 0.6933], ["O", 0.7337, 0.2529, 0.6572], ["O", 0.3645, 0.5912, 0.6563], ["O", 0.7949, 0.2931, 0.424], ["O", 0.7024, 0.701, 0.6894], ["O", 0.0517, 0.1119, 0.5785], ["N", 0.4908, 0.8483, 0.71], ["O", 0.7, 0.2253, 0.2966], ["N", 0.4696, 0.0565, 0.7315], ["La", 0.7747, 0.4749, 0.2834], ["O", 0.8146, 0.3099, 0.7684], ["Si", 0.5426, 0.3562, 0.7475], ["Si", 0.691, 0.1269, 0.6173], ["La", 0.2259, 0.5213, 0.344], ["Si", 0.6022, 0.2412, 0.5502], ["H", 0.0187, 0.5219, 0.2306], ["H", 0.7718, 0.0482, 0.2441], ["H", 0.1713, 0.4053, 0.2337], ["H", 0.5571, 0.284, 0.2184], ["H", 0.8037, 0.1653, 0.8596], ["H", 0.0217, 0.6804, 0.8998], ["H", 0.4453, 0.6597, 0.9173], ["H", 0.1293, 0.2739, 0.9238]]}, "structure_after_r2scan": {"lattice_angstrom": [[12.271, 0.0, 0.0], [-6.135, 10.627, 0.0], [0.0, 0.0, 26.458]], "sites_fractional": [["Mo", 0.2423, 0.6835, 0.0627], ["Te", 0.8915, 0.3482, 0.9936], ["Te", 0.8869, 0.3487, 0.1366], ["Mo", 0.3717, 0.9975, 0.0633], ["Te", 0.0559, 0.6823, 0.0016], ["Te", 0.0577, 0.6838, 0.1221], ["Mo", 0.2376, 0.1814, 0.0655], ["Te", 0.886, 0.849, 0.9921], ["Te", 0.8885, 0.847, 0.1351], ["Mo", 0.3701, 0.4981, 0.0648], ["Te", 0.0514, 0.1793, 0.0076], ["Te", 0.0533, 0.1796, 0.129], ["Mo", 0.5547, 0.8673, 0.0643], ["Te", 0.2196, 0.5127, 0.9934], ["Te", 0.2243, 0.5183, 0.1371], ["Mo", 0.5568, 0.3672, 0.0631], ["Te", 0.2239, 0.0187, 0.9924], ["Te", 0.2224, 0.0138, 0.1347], ["Mo", 0.7408, 0.6812, 0.064], ["Te", 0.3865, 0.348, 0.9932], ["Te", 0.3888, 0.3496, 0.1344], ["Mo", 0.8674, 0.9949, 0.0656], ["Te", 0.5566, 0.6828, 0.0054], ["Te", 0.556, 0.6824, 0.126], ["Mo", 0.7401, 0.1815, 0.0642], ["Te", 0.3902, 0.8495, 0.9914], ["Te", 0.3878, 0.8483, 0.1358], ["Mo", 0.8715, 0.4979, 0.0634], ["Te", 0.5568, 0.1824, 0.002], ["Te", 0.5554, 0.1819, 0.1241], ["Mo", 0.0551, 0.8678, 0.0622], ["Te", 0.7228, 0.5153, 0.9917], ["Te", 0.7233, 0.515, 0.1351], ["Mo", 0.0557, 0.366, 0.0668], ["Te", 0.7216, 0.0145, 0.9928], ["Te", 0.7194, 0.0155, 0.1364], ["N", 0.4431, 0.6455, 0.8836], ["O", 0.5785, 0.5949, 0.4179], ["Si", 0.0413, 0.0002, 0.546], ["La", 0.5186, 0.1485, 0.3203], ["O", 0.0496, 0.9896, 0.8585], ["N", 0.5471, 0.2075, 0.3991], ["La", 0.4068, 0.4, 0.2604], ["La", 0.0377, 0.3481, 0.8252], ["La", 0.2481, 0.1923, 0.8514], ["La", 0.4183, 0.4087, 0.652], ["Si", 0.7151, 0.3143, 0.8115], ["O", 0.1279, 0.2251, 0.7917], ["N", 0.1585, 0.6853, 0.4607], ["La", 0.3854, 0.7658, 0.4821], ["O", 0.0623, 0.4591, 0.5123], ["N", 0.6699, 0.1646, 0.5607], ["O", 0.4969, 0.4546, 0.7388], ["N", 0.8601, 0.1312, 0.2618], ["O", 0.8946, 0.8861, 0.7693], ["O", 0.7317, 0.8303, 0.4055], ["O", 0.6028, 0.8923, 0.8413], ["La", 0.9205, 0.8416, 0.3615], ["O", 0.7767, 0.4781, 0.6693], ["Si", 0.1462, 0.7732, 0.69], ["O", 0.7408, 0.9554, 0.735], ["O", 0.2311, 0.833, 0.2624], ["O", 0.563, 0.5672, 0.5921], ["Si", 0.5349, 0.6223, 0.5408], ["Si", 0.5179, 0.4984, 0.3724], ["La", 0.0321, 0.1508, 0.4342], ["O", 0.5555, 0.9254, 0.4459], ["O", 0.6303, 0.1874, 0.8412], ["Si", 0.4205, 0.9411, 0.6878], ["O", 0.0328, 0.8014, 0.682], ["O", 0.6028, 0.3355, 0.5995], ["O", 0.3244, 0.1839, 0.6291], ["O", 0.3182, 0.9137, 0.4362], ["Si", 0.1891, 0.7945, 0.4143], ["O", 0.0745, 0.8251, 0.4125], ["O", 0.1812, 0.7643, 0.7483], ["O", 0.8312, 0.4296, 0.8448], ["O", 0.545, 0.3027, 0.6942], ["La", 0.6914, 0.1284, 0.465], ["O", 0.6196, 0.4714, 0.3444], ["O", 0.33, 0.6895, 0.2957], ["O", 0.613, 0.3018, 0.4976], ["O", 0.876, 0.4807, 0.3565], ["La", 0.5687, 0.8613, 0.3669], ["N", 0.6475, 0.7294, 0.506], ["O", 0.2504, 0.5131, 0.8125], ["Si", 0.2985, 0.3835, 0.5267], ["Si", 0.3805, 0.5325, 0.8364], ["O", 0.3527, 0.2895, 0.5415], ["Si", 0.7979, 0.1842, 0.3061], ["La", 0.075, 0.861, 0.798], ["O", 0.9122, 0.533, 0.4696], ["O", 0.9624, 0.5657, 0.2322], ["Si", 0.1084, 0.2406, 0.7319], ["O", 0.8858, 0.6377, 0.7884], ["La", 0.1154, 0.0348, 0.6574], ["O", 0.4142, 0.3685, 0.4018], ["O", 0.6947, 0.0797, 0.3448], ["O", 0.8848, 0.1599, 0.4874], ["O", 0.4429, 0.5339, 0.3312], ["O", 0.8697, 0.6992, 0.2933], ["Si", 0.566, 0.7485, 0.8465], ["O", 0.2699, 0.4354, 0.582], ["O", 0.2763, 0.8757, 0.6617], ["N", 0.2157, 0.3499, 0.2359], ["O", 0.699, 0.748, 0.8492], ["La", 0.3893, 0.1285, 0.4516], ["O", 0.2853, 0.0163, 0.8215], ["Si", 0.0715, 0.5793, 0.6056], ["O", 0.3313, 0.2311, 0.3169], ["Si", 0.9153, 0.3836, 0.3793], ["La", 0.6162, 0.8294, 0.6583], ["La", 0.6152, 0.0331, 0.778], ["O", 0.0603, 0.3422, 0.732], ["O", 0.0501, 0.4606, 0.4104], ["Si", 0.9396, 0.5587, 0.8166], ["La", 0.2922, 0.6461, 0.7384], ["La", 0.9855, 0.2702, 0.5549], ["O", 0.4179, 0.511, 0.5056], ["O", 0.391, 0.4101, 0.8442], ["O", 0.017, 0.5147, 0.781], ["O", 0.4899, 0.651, 0.7962], ["O", 0.3922, 0.686, 0.4088], ["Si", 0.3008, 0.8026, 0.3069], ["Si", 0.3242, 0.1597, 0.5702], ["O", 0.2178, 0.6281, 0.5869], ["O", 0.7383, 0.0397, 0.6298], ["O", 0.9916, 0.1005, 0.7154], ["La", 0.7099, 0.4316, 0.426], ["Si", 0.3357, 0.0661, 0.7642], ["O", 0.8456, 0.1486, 0.8476], ["O", 0.9964, 0.4292, 0.6168], ["Si", 0.0446, 0.5316, 0.466], ["O", 0.0412, 0.6567, 0.8594], ["O", 0.5131, 0.0117, 0.6384], ["La", 0.922, 0.4063, 0.7011], ["Si", 0.3176, 0.583, 0.6006], ["O", 0.9295, 0.2918, 0.3381], ["O", 0.129, 0.2849, 0.8898], ["O", 0.2286, 0.1404, 0.4095], ["La", 0.8606, 0.9644, 0.8506], ["La", 0.6912, 0.6353, 0.7693], ["O", 0.9999, 0.6447, 0.5811], ["O", 0.1946, 0.0359, 0.5526], ["La", 0.0397, 0.8009, 0.2422], ["O", 0.0112, 0.9797, 0.487], ["O", 0.2014, 0.0193, 0.7349], ["La", 0.8405, 0.7002, 0.6327], ["O", 0.2052, 0.7472, 0.3577], ["O", 0.1715, 0.3084, 0.4966], ["Si", 0.6617, 0.3408, 0.6551], ["Si", 0.2896, 0.259, 0.3717], ["O", 0.5581, 0.3317, 0.2445], ["O", 0.3942, 0.2207, 0.7744], ["O", 0.0441, 0.9589, 0.2831], ["La", 0.0565, 0.1486, 0.2903], ["O", 0.4442, 0.6829, 0.5681], ["Si", 0.6932, 0.7188, 0.4474], ["O", 0.874, 0.9007, 0.6671], ["Si", 0.8697, 0.9571, 0.7216], ["O", 0.4346, 0.1335, 0.5507], ["O", 0.1874, 0.306, 0.3634], ["La", 0.9849, 0.7436, 0.4954], ["O", 0.4306, 0.9267, 0.3243], ["O", 0.9585, 0.0429, 0.363], ["O", 0.8088, 0.6863, 0.4449], ["O", 0.6394, 0.3858, 0.7879], ["O", 0.9695, 0.8634, 0.5745], ["O", 0.1034, 0.6294, 0.6679], ["O", 0.2169, 0.2694, 0.6922], ["O", 0.7097, 0.2375, 0.6584], ["O", 0.3516, 0.5804, 0.6594], ["O", 0.8113, 0.3059, 0.4209], ["O", 0.6793, 0.6839, 0.6901], ["O", 0.0397, 0.1083, 0.5801], ["N", 0.4627, 0.8371, 0.7113], ["O", 0.731, 0.2633, 0.286], ["N", 0.4419, 0.0416, 0.7357], ["La", 0.778, 0.4833, 0.2827], ["O", 0.7781, 0.2787, 0.7649], ["Si", 0.5173, 0.3385, 0.7509], ["Si", 0.6592, 0.1081, 0.6196], ["La", 0.2514, 0.5404, 0.3575], ["Si", 0.5894, 0.24, 0.5524], ["H", 0.0317, 0.5499, 0.2324], ["H", 0.7943, 0.0566, 0.2418], ["H", 0.1361, 0.3517, 0.2254], ["H", 0.5729, 0.2886, 0.2171], ["H", 0.7755, 0.159, 0.859], ["H", 0.0174, 0.6527, 0.8945], ["H", 0.4453, 0.6281, 0.9206], ["H", 0.0976, 0.2639, 0.924]]}, "definitions": "The barrier for holes is the channel's valence edge less the insulator's, and that for electrons is the insulator's conduction edge less the channel's. By our own rule, the glass's valence edge passes over one filled level for every 20 anions, which in oxides usually puts it 0.2 to 0.7 eV under the highest, and with nitrogen can put it further. Its conduction edge passes over up to as many empty levels that are spread over fewer than ten atoms.", "run_times": ["r²SCAN and HSE06 on the channel in our DFT code, 2 runs (3 to 12 atoms): 17 to 235 s each on 16 vCPUs (AMD EPYC, Intel Xeon).", "melt, quench and vibrations of the glass with PET-MAD, 6 runs (101 atoms): 1,865 to 2,825 s each on 4 vCPUs (AMD EPYC).", "r²SCAN relaxation of the glass in our DFT code, 6 runs (101 atoms): 283 to 578 s each on 16 vCPUs (AMD EPYC, Intel Xeon).", "levels of the glass in our DFT code, once with HSE06 and twice with dielectric-dependent PBE0, 6 runs (101 atoms): 199 to 437 s each on 16 vCPUs (AMD EPYC, Intel Xeon).", "melt and quench of the film with PET-MAD, 16 runs (156 atoms): 2,426 to 2,718 s each on 4 vCPUs (AMD EPYC).", "relaxation of the sheet on the film with PET-MAD and D3, 16 runs (192 atoms): 566 to 838 s each on 4 vCPUs (AMD EPYC).", "r²SCAN+rVV10 relaxation of the stack in our DFT code, 16 runs (192 atoms): 123 to 572 s each on 16 vCPUs (AMD EPYC, Intel Xeon)."]}